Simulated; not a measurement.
{"formula": "RhPt4B3", "space_group": "Cc", "property": "plasma frequency and Fermi velocity", "method": {"name": "r²SCAN", "program": "The DFT code and BoltzTraP2 26.3.1", "known_error": "In our tests on 28 metals, its plasma frequencies missed the measured ones by 13% in the median and were mostly too high, most of all in the magnets Fe and FeSn, at 1.7 and 2.6 times the measured."}, "notes": ["BoltzTraP2 interpolated the bands from 2114 irreducible k-points. The sums over the Fermi surface are at 300 K, without spin–orbit coupling. The plasma frequency is Drude's, unscreened. All electrons are taken to have one mean free path λ, which isn't calculated. Correlations that make electrons heavier are left out."], "values": {"plasma_frequency_eV": 3.73, "rms_fermi_velocity_1e5_m_per_s": 4.79, "resistivity_times_mean_free_path_1e-16_ohm_m2": 18.3, "lowest_plasma_frequency_eV": 3.69, "highest_plasma_frequency_eV": 3.77, "resistivity_times_mean_free_path_along_best_axis_1e-16_ohm_m2": 16.4, "resistivity_times_mean_free_path_along_worst_axis_1e-16_ohm_m2": 19.7}, "structure": {"cell": {"a": 9.156, "b": 5.714, "c": 7.769, "beta": 101.35}, "sites": [["Rh", "4a", 0, 0.1684, 0], ["Pt", "4a", 0.0892, 0.3322, 0.6893], ["Pt", "4a", 0.1894, 0.1777, 0.3889], ["Pt", "4a", 0.2925, 0.335, 0.0904], ["Pt", "4a", 0.3848, 0.1628, 0.7853], ["B", "4a", 0.0722, 0.4964, 0.9398], ["B", "4a", 0.1891, 0.0006, 0.1382], ["B", "4a", 0.3223, 0.495, 0.3415]], "relaxed_in": "r²SCAN", "starting_structure": "a calculated one from the Alexandria database"}, "ground_state": {"method": "r²SCAN", "program": "dft", "energy_above_hull_meV_per_atom": 66, "magnetic_order": "none"}, "notes_on_the_results": {"notes": ["The plasma frequency is 3.77 eV at 18° from [10−1], 3.72 along b and 3.69 at 9° from [101], with a root mean square of 3.73. On their own k-mesh, these sums have 0.29 states per eV and atom at the Fermi level.", "The resistivity times λ is 16.4 × 10⁻¹⁶ Ω m² along [10−1], 19.1 at 9° from [101] and 19.7 along b, with a harmonic mean of 18.3."]}, "run_times": {"this_property": ["r²SCAN single point with band energies, 8 runs (16 atoms, 240 k-points): from 37 s (bands at 113 k-points) to 2.6 min (bands at 1,057 k-points) on 16 vCPUs (Intel Xeon), summing to 10 min.", "BoltzTraP2, band interpolation and Boltzmann transport, 4 runs (16 atoms, 5 bands): from 3 s (277 irreducible k-points) to 21 s (2,114 irreducible k-points) on 4 vCPUs (AMD EPYC), summing to 34 s.", "Together these used 2.8 vCPU-hours."]}}